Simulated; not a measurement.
{"formula": "Ba3Gd(BO3)3", "space_group": "R-3", "property": "band gap", "method": {"name": "HSE06, without phonons or spin–orbit coupling", "program": "dft", "known_error": "In our tests on 19 crystals other than halides to which it gave over 6 eV, HSE06 missed the measured gap, mostly an edge of absorption, by 0.65 eV on average, and was usually too narrow."}, "notes": ["The least direct gap is taken within one spin.", "HSE06's band edges were sought on its k-mesh, at points where the ground state's bands lie at or near their edges, and where its own levels pointed to a narrower gap. So a place that symmetry doesn't fix is usually taken from those bands, and is only rough.", "HSE06 with spin–orbit coupling isn't set up here for magnets.", "Coordinates of k are in the reciprocal axes of the conventional cell.", "The remaining notes are on the crystal's structure and ground state.", "r²SCAN can choose the wrong magnetic order, or give one to a crystal that really has none."], "caution": "The crystal's structure or ground state is in some doubt; see the notes after the results.", "structure": {"cell": {"a": 12.946, "c": 9.634}, "sites": [["Ba", "18f", 0.0403, 0.4679, 0.3092], ["Gd", "3a", 0, 0, 0], ["Gd", "3b", 0, 0, 0.5], ["B", "18f", 0.0576, 0.1956, 0.2361], ["O", "18f", 0.0067, 0.2591, 0.1875], ["O", "18f", 0.0409, 0.8815, 0.1475], ["O", "18f", 0.0532, 0.1694, 0.3766]], "relaxed_in": "r²SCAN", "starting_structure": "a guess, made by putting other elements into another crystal's structure, and relaxing or resizing it with learned potentials"}, "values": {"band_gap_eV": 6.31, "gap_type": "indirect, but nearly direct", "valence_top_at": "near k = (0.57, −0.54, 0.2)", "conduction_bottom_at": "Γ", "least_direct_gap_eV": 6.33, "least_direct_gap_at": "Γ", "band_gap_with_spin_orbit_eV": null}, "ground_state": {"method": "r²SCAN", "program": "dft", "energy_above_hull_meV_per_atom": 0, "band_gap_eV": 4.51, "magnetic_order": "ferromagnetic", "kind_of_order_is_decided_in_this_method": false}, "notes_on_the_results": {"notes": ["Both edges belong to the majority spin.", "The remaining notes are on the crystal's structure and ground state.", "The magnetic order is undecided, since the lowest states are too close to rank with confidence."]}, "run_times": {"this_property": ["HSE06 single point with band energies (32 atoms, 3×3×3 k-mesh, bands at 5 k-points, spin-polarised): 3.1 min on 16 vCPUs (Intel Xeon)."]}}